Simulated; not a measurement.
{"formula": "FeCo3", "space_group": "Pm-3m", "property": "electric field gradients and quadrupole couplings", "method": {"name": "r²SCAN", "program": "dft", "known_error": "In our tests on 74 crystals, none a known magnet or with a U, 83 quadrupole couplings lay typically 10% from the measured ones, but small ones can be far off, and in four salts with nearly degenerate d orbitals Fe's Mössbauer splittings were mostly 1.6 to 3 times too large."}, "notes": ["The gradients are for atoms at rest. Vzz is the tensor's principal value of largest size. A coupling is the size of eQVzz/h, for the isotope's tabulated quadrupole moment Q (Stone, IAEA, INDC(NDS)-0833, 2021).", "The gradients are those of the magnetic state, whose order, uneven filling of the orbitals or slight distortion can give a site a gradient or an asymmetry that the structure's symmetry forbids. Where it makes a site's atoms differ, the largest is given. An NQR line leaves out the hyperfine field of that order, which would split it.", "The remaining notes are on the crystal's structure and ground state.", "r²SCAN puts the magnetic metals Cr, Fe and Co too low in energy beside many of their compounds, so one that has been made can seem unstable, most of all where that element is among its competing phases.", "r²SCAN can give a metal moments that are too large, or that the real one lacks, and can choose the wrong order."], "values": {"sites": {"Fe": {"Vzz_1e21_V_per_m2": 0.0}, "Co": {"Vzz_1e21_V_per_m2": 2.83, "asymmetry": 0.0, "Vzz_axis": "along ⟨100⟩", "isotope": "59Co", "quadrupole_coupling_size_MHz": 28.7, "highest_NQR_line_MHz": 6.16}}}, "structure": {"cell": {"a": 3.536}, "sites": [["Fe", "1a", 0, 0, 0], ["Co", "3c", 0, 0.5, 0.5]], "relaxed_in": "r²SCAN", "starting_structure": "a calculated one from the Materials Project"}, "ground_state": {"method": "r²SCAN", "program": "dft", "energy_above_hull_meV_per_atom": 97, "magnetic_order": "ferromagnetic"}, "notes_on_the_results": {"notes": ["Among the atoms of Co, Vzz lies along 3 different directions.", "By Löwdin's projections, Co's d orbitals hold 7.78 electrons, and dxy + dx²−y² − (dxz + dyz)/2 − dz² is +0.10, with z along the axis of Vzz. These counts move charge from anions to cations, so they compare only between sites with like neighbours, and to about 0.03 electron. A positive imbalance makes Vzz more positive, but uneven p orbitals, which aren't counted, often outweigh it."]}, "run_times": {"this_property": ["r²SCAN single point with electric field gradients (4 atoms, 21,296 k-points, spin-polarised): 33 s on 16 vCPUs (AMD EPYC).", "r²SCAN single point with electric field gradients (4 atoms, 8,192 k-points, spin-polarised): 43 s on 4 vCPUs (AMD EPYC).", "r²SCAN single point (4 atoms, 4,394 k-points, spin-polarised): 33 s on 4 vCPUs (AMD EPYC).", "Together these used 14 vCPU-minutes."]}}